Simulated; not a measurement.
{"formula": "Zn3TeS2", "space_group": "Cc", "property": "point defect", "of": {"defect": "Te on Zn's site", "site": ["Zn", "4a", 0.0448, 0.3992, 0.0326]}, "method": {"name": "HSE06 supercell at one k-point, with the atoms held where r²SCAN left them after a search in PBEsol, and corrected for its size", "program": "VASP 6.6.1, with our DFT code for the band gap and the permittivities, and pydefect 0.10.1 for the correction"}, "notes": ["Only the nearest neighbours are listed, so longer bonds may be left out.", "The remaining notes are on the crystal's structure and ground state.", "The gap in r²SCAN is typically 20 to 30% too narrow, by our tests."], "caution": "Some of these results are doubtful; see the notes after them.", "structure": {"cell": {"a": 6.892, "b": 11.947, "c": 6.883, "beta": 109.35}, "sites": [["Zn", "4a", 0, 0.0813, 0], ["Zn", "4a", 0.0364, 0.2355, 0.5024], ["Zn", "4a", 0.0448, 0.3992, 0.0326], ["Te", "4a", 0.4021, 0.0859, 0.1348], ["S", "4a", 0.4005, 0.2568, 0.6369], ["S", "4a", 0.4021, 0.4171, 0.1359]], "relaxed_in": "r²SCAN", "starting_structure": "a calculated one from the Alexandria database"}, "values": {"host_band_gap_eV": 2.58, "stable_charges": [2, 1, 0, -1, -2], "transition_levels": [{"charges": "+2/+1", "above_valence_band_eV": 0.51, "below_conduction_band_eV": 2.07}, {"charges": "+1/0", "above_valence_band_eV": 1.01, "below_conduction_band_eV": 1.57}, {"charges": "0/-1", "above_valence_band_eV": 1.76, "below_conduction_band_eV": 0.82}, {"charges": "-1/-2", "above_valence_band_eV": 1.91, "below_conduction_band_eV": 0.66}]}, "ground_state": {"method": "r²SCAN", "program": "our DFT code", "energy_above_hull_meV_per_atom": 42, "magnetic_order": "none"}, "notes_on_the_results": {"notes": ["Charges from +4 to −2 were calculated, in a supercell of 48 atoms whose images lie 10.5 Å apart. There, at one mean-value k-point, away from Γ, VASP relaxed 29 defect structures with PBEsol, and then, with r²SCAN, the best at each charge that the defect held. A relaxation stops, often at its first step in the second functional, once it is predicted to gain under 4 meV more in the first or 8 meV in the second, and that gain is counted. One that runs out of steps may have up to 50 meV left. The size correction (after Kumagai and Oba) uses a static permittivity of 9.6 to 9.7 by axis. Of three sites it is on the one that is lowest at a charge of +4, by 0.27 and 0.45 eV in PBEsol. Its other charges were started only there, and on another site its levels may differ.", "VASP then ran HSE06 on five of the defect's structures and on the perfect cell, with the atoms held. Those are the states that were stable in r²SCAN or might become so, and the hybrid hasn't tested any other charge. The valence-band top is the perfect cell's highest level, moved by r²SCAN's step from its k-point to the true top, and the gap of 2.6 eV is HSE06's by our DFT code. These values leave out spin–orbit coupling, which narrows the ground state's gap by 0.10 eV.", "As the Fermi level rises through the gap, the defect's charge goes from +2 to +1, then 0, then −1, then −2. (+2/+1) lies 0.51 eV above the valence-band top and 2.07 eV below the conduction-band bottom. (+1/0) lies 1.01 eV above the valence-band top and 1.57 eV below the conduction-band bottom. (0/−1) lies 1.76 eV above the valence-band top and 0.82 eV below the conduction-band bottom. (−1/−2) lies 1.91 eV above the valence-band top and 0.66 eV below the conduction-band bottom.", "Counting from the valence-band top, the study from r²SCAN's energies, in the same gap, has (+2/+1) at 0.48 eV; (+1/0) at 1.05 eV; (0/−1) at 1.66 eV; (−1/−2) at 1.92 eV.", "At a charge of +2, it has 2 S at 2.62 to 2.64 Å and 2 Te at 2.82 Å, where Zn had 2 S at 2.34 Å and 2 Te at 2.59 to 2.63 Å. At a charge of +1, with one unpaired electron and 82% of the atoms' spin on two Te, it has 2 S at 2.61 Å and 2 Te at 2.82 to 3.20 Å, where Zn had 2 S at 2.34 Å and 2 Te at 2.59 to 2.63 Å, and lies 0.6 Å off the site. At a charge of 0, it has 1 S at 2.64 Å, 1 Zn at 2.81 Å and 2 Te at 2.83 Å, where Zn had 2 S at 2.34 Å and 2 Te at 2.59 to 2.63 Å (of which 1 S is now 3.38 Å away), and lies 1.0 Å off the site, and one S atom has moved 0.8 Å away from the defect's site. At a charge of −1, with one unpaired electron and 67% of the atoms' spin on two Te, it has 1 S at 2.45 Å, 1 Zn at 2.64 Å and 2 Te at 3.07 to 3.27 Å, where Zn had 2 S at 2.34 Å and 2 Te at 2.59 to 2.63 Å (of which 1 S is now 3.49 Å away), and lies 1.4 Å off the site, and one S atom has moved 1.3 Å away from the defect's site. At a charge of −2, it has 1 S at 2.44 Å, 2 Zn at 2.59 to 2.62 Å and 1 Te at 3.19 Å, where Zn had 2 S at 2.34 Å and 2 Te at 2.59 to 2.63 Å (of which 1 Te is now 3.67 Å away and 1 S is now 3.63 Å away), and lies 1.8 Å off the site, and one S atom has moved 1.7 Å away from the defect's site.", "The charge −1 is stable by only 0.07 eV, which is within this method's error, so it may not be stable at all. HSE06 often makes so wide a gap too narrow, by a few tenths of an eV or, in the widest, by over 2 eV, so levels may lie further from one edge or both than is given, and one just inside the true gap may be missed."], "on_the_method": {"known_error": "This sort of defect wasn't checked systematically, but donors' levels deeper than 0.1 eV were 0.3 eV from measured ones on average, and anion vacancies' 0.5 eV."}}, "run_times": {"this_property": ["Our DFT code, r²SCAN single point (12 atoms, 36 k-points): 11 s on 4 vCPUs (Intel Xeon 6975P-C).", "Our DFT code, HSE06 single point (12 atoms, 36 k-points): 83 s on 16 vCPUs (Intel Xeon).", "Our DFT code, r²SCAN single point with band energies (12 atoms, 80 k-points, bands at 4 k-points): 13 s on 4 vCPUs (Intel Xeon 6975P-C).", "Our DFT code, r²SCAN DFPT Γ-point phonons, permittivity and Born charges with their ground state (12 atoms, 4×4×4 k-mesh, further k-points of its own for the field's response): 1.8 min on 16 vCPUs (AMD EPYC).", "pydefect, finite-size charge corrections, 31 runs: 1 to 3 s each on 4 vCPUs, summing to 66 s.", "Its runs, timed or not, include those on the perfect crystal, and the semilocal search for the defect's structures."]}}